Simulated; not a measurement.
{"reaction": "[Bi(H₂O)₈]³⁺ + C₆H₄N₃⁻ ⇌ [Bi(C₆H₅N₃)(OH)(H₂O)₆]²⁺ + H₂O", "what": "Binding of C₆H₄N₃⁻, to give Bi(III) with 1 × benzotriazole, at a net charge of +2", "ligand": {"name": "benzotriazole", "as_a_neutral_molecule": "C₆H₅N₃", "SMILES_without_its_movable_protons,_and_with_its_donors_numbered": "c12ccccc1[n-:1][n:2][n:3]2"}, "about": "An equilibrium in water at 25 °C and infinite dilution, of the sort that decides what wet etches, cleans and polishes dissolve and keep in solution. A complex here has one central atom, and is given in its lowest form found, with whatever number of bound waters that has. Ions and ligands are crossed to fill series, so many of these species would really precipitate, polymerise or react further, or form too slowly to be seen, and none of that is considered.", "series": ["Binding of C₆H₄N₃⁻, to give M(III) with 1 × benzotriazole, at a net charge of +2", "Binding of L, with a charge of −1, to give Bi(III) with 1 × L, at a net charge of +2", "Binding of C₆H₄N₃⁻, to give Bi(III) with n × benzotriazole, at a net charge of +3 − n"], "method": {"solvent": "There are two models of the water, both inside a continuum. The fuller one gives each solute 12 explicit outer waters, beyond any that are bound to its centre. The other has no outer waters. The continuum has no hydrogen bonds, and hydrates small or highly charged ions too weakly, so without outer waters a reaction that neutralises charge is often too favourable by many powers of ten.", "structures": "The learned potential OrbMol-v2, with a cheap continuum and corrections from DFT, searched the number of bound waters, the donors, the protons' places, the shape and the conformation. The lowest forms were then relaxed in B3LYP-D4 by PySCF, in C-PCM water with SMD's radii, with def2-SVP on H to F, def2-TZVP on heavier atoms (less the main groups' f functions), and diffuse functions on N, chalcogens and halogens. They were ranked by their free energy in ωB97M-V, the main method, less 8 kJ/mol for each bound water, which is our estimate of its gain from outer waters. The lowest was given outer waters, as were any close second and any likely form with one or two more bound waters, which may last only among outer ones. The lowest of those was then taken, by that method and the potential's vibrations, or by DFT's own where those were in doubt. It's used in every method. The model with no outer waters uses the form from which that cluster was begun, which needn't be its own lowest. Except under its clusters, a species is described below as it is with no outer waters.", "outer_waters": "The learned potential searched about 250 arrangements of the outer waters on that form, and B3LYP-D4 relaxed the whole of the likeliest cluster in which the solute keeps its protons and ligands. Its vibrations are from one-sided differences of DFT's forces, less the potential's estimate of their anharmonic error. A solute X has the chemical potential of X(H₂O)₁₂, less that of (H₂O)₁₂ at a twelfth of the liquid's concentration. One minimum so stands for the liquid's many arrangements. Bound waters may come off as it relaxes, which leaves more than 12 outer ones, and those further ones are subtracted at water's own chemical potential. The solute's conformation isn't searched again among the waters, so it may keep an inner hydrogen bond that they would really open. A free ligand, or an ion with only water's ligands, usually has the mean of two or three independent searches. Any CCSD(T) value with outer waters is ωB97M-V's, plus what CCSD(T) changes in the reaction without them, in which each proton is for this counted as H₃O⁺ less H₂O. There is none if a species has another form among the waters.", "free_energies": "All methods share the terms for nuclear motion: a rigid rotor with B3LYP-D4's unscaled harmonic vibrations, from differences of its forces, with Grimme's free-rotor entropy for modes under about 100 cm⁻¹. Small imaginary wavenumbers, which waters' nearly free turns often give, count as real. The terms include the spin's multiplicity and the symmetry number, which for a complex and its clusters is that of its donors on the nearest ideal polyhedron, halved if it's chiral and its ligand isn't. A linear complex has the whole molecule's, if that is larger. Other forms, conformers and orbital degeneracy aren't counted. Solutes are at 1 mol/L, and water is the pure liquid.", "energies": "Final energies are single points by PySCF, in the def2-TZVPD basis with density fitting, in SMD's continuum of water at 25 °C, with SMD18's radii for Br and I and at least 2 Å for each metal. Elements past Kr have def2's scalar-relativistic core potentials, and there is no other relativity, no spin–orbit coupling and no counterpoise correction. The second continuum is C-PCM, with 1.2 times the van der Waals radii (1.32 Å for H, and at least 2.4 Å for metals) and no surface tensions. The values in a vacuum are on the same structures. There most ions with two or more negative charges don't bind their last electrons, which only the basis holds in.", "water": "With outer waters, a water molecule's chemical potential is the step from (H₂O)₁₂ to (H₂O)₁₃, by the means of about 16 searches of each. Without them, it's that of one molecule in the continuum, at 55.34 mol/L.", "properties": "Charges, spins and Wiberg's bond orders are of ωB97M-V's orbitals in SMD, in intrinsic atomic orbitals that are built on the free atoms' Hartree–Fock orbitals. The frontier levels are that calculation's too, where the lowest empty one is often a diffuse state, and the dipole is about the centre of mass.", "tests": "Of 464 species that were searched again with twice the starts, 13 came out over 14 kJ/mol lower with outer waters, which is 2.5 powers of ten in a constant, and 13 as much higher. The largest fall was 25 kJ/mol. Of 925 searches of outer waters on ions that had several, 1 ended over 25 kJ/mol above their middle one, or the lower of two. Such a stray is left out, but wouldn't be noticed in a complex with a ligand, which nearly always has only one. In 189 reactions with no outer waters, ωB97M-V/def2-QZVPPD was 2.9 kJ/mol from the main method on average (4.2% of their free energies' mean size). In 189 reactions with no outer waters, ωB97M-V by Psi4 was 0.9 kJ/mol from the main method on average (1.3% of their free energies' mean size).", "runs": "The runs below include those on rival forms, whose warnings needn't apply to the forms that are used."}, "results": [{"model": "with 12 outer waters", "equation": "[Bi(H₂O)₈]³⁺ + C₆H₄N₃⁻ ⇌ [Bi(C₆H₅N₃)(OH)(H₂O)₆]²⁺ + H₂O", "known_error": "Against 553 binding constants that were measured, or follow from measured constants, ωB97M-V's values with 12 outer waters were 2.5 powers of ten off on average (50% of their mean size), with a mean error of +1.8. The other methods' average misses were: PBE0-D3(BJ) 3.3, r²SCAN-D4 2.9, CCSD(T) 2.5 (on 131). Between like-charged cases that differ only in the ion or the ligand, the 2741 changes were off by 67% of their measured mean size, and 92% of the 1754 of a power of ten or more had the right sign. Within one oxidation state, the 2708 changes were off by 67% of their measured mean size, and 92% of the 1736 of a power of ten or more had the right sign. The check of ωB97M-V, whose marks were 2 powers of ten, 50% and 85%, was missed. For the 270 with a ligand that we class, like this one, as binding by one donor, the mean error was +0.3, with a standard deviation of 1.9. For the 51 with this case's charges, the mean error was +0.3, with a standard deviation of 2.1. For the 3 with this ion, the mean error was +3.4. Too few have this ligand to give an error for those.", "scatter": "Independent searches of one solute's outer waters scatter by about 6 kJ/mol, which here is a standard deviation of about 1.4 in the value.", "log₁₀ K of binding": {"ωB97M-V": 6.0, "PBE0-D3(BJ)": 5.0, "r²SCAN-D4": 4.5}, "agreement": "The 3 methods agree in sign, and span 1.5, or 25% of ωB97M-V's value. They share the structures and the model of the water, whose errors aren't in that spread."}, {"model": "with no outer waters", "equation": "[Bi(H₂O)₈]³⁺ + C₆H₄N₃⁻ ⇌ [Bi(C₆H₅N₃)(OH)(H₂O)₆]²⁺ + H₂O", "known_error": "Against 553 binding constants that were measured, or follow from measured constants, ωB97M-V's values with no outer waters were 9.3 powers of ten off on average (185% of their mean size), with a mean error of +9.3. The other methods' average misses were: PBE0-D3(BJ) 10.0, r²SCAN-D4 10.1, LC-ωPBE-D3(BJ) 10.4, CCSD(T) 9.1 (on 188). Between like-charged cases that differ only in the ion or the ligand, the 2741 changes were off by 121% of their measured mean size, and 93% of the 1754 of a power of ten or more had the right sign. Within one oxidation state, the 2708 changes were off by 120% of their measured mean size, and 93% of the 1736 of a power of ten or more had the right sign. The check of ωB97M-V, whose marks were 2 powers of ten, 50% and 85%, was missed. For the 270 with a ligand that we class, like this one, as binding by one donor, the mean error was +6.9, with a standard deviation of 5.1. For the 51 with this case's charges, the mean error was +10.5, with a standard deviation of 5.4. For the 3 with this ion, the mean error was +9.9. Too few have this ligand to give an error for those.", "log₁₀ K of binding": {"ωB97M-V": 8.9, "PBE0-D3(BJ)": 10.1, "r²SCAN-D4": 9.1, "LC-ωPBE-D3(BJ)": 10.8}, "agreement": "The 4 methods agree in sign, and span 1.9, or 21% of ωB97M-V's value. They share the structures and the model of the water, whose errors aren't in that spread.", "in_another_continuum": {"ωB97M-V in C-PCM": 16.6}}], "free_energy's_parts_kJ_per_mol": {"ωB97M-V energy in a vacuum": -1321.6, "ωB97M-V SMD solvation": 1245.0, "B3LYP-D4 nuclear motion, with spin and symmetry": 25.6, "total with no outer waters": -51.1, "ωB97M-V change to the model with outer waters": 17.1, "total with 12 outer waters": -34.0}, "second_search": {"about": "The species were searched again, with twice the starts and other random numbers, and their outer waters once more. The record's other values are the first search's.", "equation": "[Bi(H₂O)₇]³⁺ + C₆H₄N₃⁻ ⇌ [Bi(C₆H₅N₃)(OH)(H₂O)₆]²⁺", "ωB97M-V's log₁₀ K of binding": {"with 12 outer waters": 6.5, "with no outer waters": 11.6}, "ωB97M-V_free_energy_above_the_first_search's_form_with_no_outer_waters_kJ_per_mol": {"[Bi(H₂O)₈]³⁺": 12.6, "C₆H₄N₃⁻": -0.1, "[Bi(C₆H₅N₃)(OH)(H₂O)₆]²⁺": -2.9}}, "species": [{"species": "[Bi(H₂O)₈]³⁺", "spin": "singlet", "coordination_number": 8, "shape": "square antiprismatic", "bonds_to_the_centre": [{"donor": "H₂O", "B3LYP-D4_lengths_Å": [2.504, 2.509, 2.511, 2.514, 2.514, 2.516, 2.525, 2.53], "ωB97M-V_bond_orders": [0.24, 0.24, 0.23, 0.23, 0.23, 0.23, 0.23, 0.23]}], "ωB97M-V_charges_e": {"Bi": 1.86, "H₂O, on average": 0.14}, "most_positive_proton": {"on": "O", "ωB97M-V_charge_e": 0.435, "B3LYP-D4_bond_length_Å": 0.972}, "ωB97M-V_levels_eV": {"highest filled": -11.112, "lowest empty": 0.342}, "ωB97M-V_dipole_D": 4.78, "ωB97M-V_SMD_solvation_energy_kJ_per_mol": -1848.2, "B3LYP-D4_zero_point_energy_kJ_per_mol": 506.8, "B3LYP-D4_symmetric_stretch_of_the_bonds_to_the_centre_cm⁻¹": 307, "symmetry_number": 8, "searched": {"relaxations by the learned potential": 264, "constitutions ranked by DFT": 14, "forms that DFT began to relax": 6}, "other_forms": [{"form": "[Bi(H₂O)₉]³⁺", "spin": "singlet", "shape": "tricapped trigonal prismatic", "donors": {"H₂O": 9}, "free_energy_above_it_with_no_outer_waters_kJ_per_mol": {"ωB97M-V": 1.1, "PBE0-D3(BJ)": 6.5, "r²SCAN-D4": 0.2, "LC-ωPBE-D3(BJ)": 7.2}}, {"form": "[Bi(H₂O)₇]³⁺", "spin": "singlet", "shape": "capped trigonal prismatic", "donors": {"H₂O": 7}, "free_energy_above_it_with_no_outer_waters_kJ_per_mol": {"ωB97M-V": 16.7, "PBE0-D3(BJ)": 12.4, "r²SCAN-D4": 18.5, "LC-ωPBE-D3(BJ)": 12.3}}], "forms_compared_with_outer_waters": {"about": "Each is from its own search, and as DFT left it. Their free energies are by ωB97M-V and the learned potential's vibrations, and are unsure by about 10 kJ/mol. ", "forms": [{"form": "[Bi(H₂O)₈]³⁺", "spin": "singlet", "shape": "square antiprismatic", "donors": {"H₂O": 8}, "free_energy_kJ_per_mol": 0}, {"form": "[Bi(H₂O)₈]³⁺", "spin": "singlet", "shape": "dodecahedral", "donors": {"H₂O": 8}, "free_energy_kJ_per_mol": 7}]}, "its_clusters_with_outer_waters": [{"hydrogen_bonds_given_to_the_outer_waters": 15, "hydrogen_bonds_taken_from_them": 6, "ωB97M-V_charge_on_them_e": 0.73, "B3LYP-D4_bonds_to_the_centre_Å": {"H₂O": [2.469, 2.471, 2.498, 2.564, 2.564, 2.583, 2.588, 2.599]}, "ωB97M-V_chemical_potential_less_that_with_no_outer_waters_kJ_per_mol": -25.7}, {"hydrogen_bonds_given_to_the_outer_waters": 16, "hydrogen_bonds_taken_from_them": 6, "ωB97M-V_charge_on_them_e": 0.73, "B3LYP-D4_bonds_to_the_centre_Å": {"H₂O": [2.464, 2.497, 2.508, 2.54, 2.566, 2.571, 2.582, 2.61]}, "ωB97M-V_chemical_potential_less_that_with_no_outer_waters_kJ_per_mol": -30.3}]}, {"species": "C₆H₄N₃⁻", "spin": "singlet", "ωB97M-V_most_negative_donor's_charge_e": -0.39, "ωB97M-V_levels_eV": {"highest filled": -8.042, "lowest empty": 1.337}, "ωB97M-V_dipole_D": 9.48, "ωB97M-V_SMD_solvation_energy_kJ_per_mol": -246.2, "B3LYP-D4_zero_point_energy_kJ_per_mol": 244.1, "symmetry_number": 2, "searched": {"relaxations by the learned potential": 176, "constitutions ranked by DFT": 1, "forms that DFT began to relax": 2}, "its_clusters_with_outer_waters": [{"hydrogen_bonds_given_to_the_outer_waters": 0, "hydrogen_bonds_taken_from_them": 5, "ωB97M-V_charge_on_them_e": -0.36, "ωB97M-V_chemical_potential_less_that_with_no_outer_waters_kJ_per_mol": -1.6}, {"hydrogen_bonds_given_to_the_outer_waters": 0, "hydrogen_bonds_taken_from_them": 5, "ωB97M-V_charge_on_them_e": -0.35, "ωB97M-V_chemical_potential_less_that_with_no_outer_waters_kJ_per_mol": -9.4}, {"hydrogen_bonds_given_to_the_outer_waters": 0, "hydrogen_bonds_taken_from_them": 4, "ωB97M-V_charge_on_them_e": -0.36, "ωB97M-V_chemical_potential_less_that_with_no_outer_waters_kJ_per_mol": -2.5}]}, {"species": "[Bi(C₆H₅N₃)(OH)(H₂O)₆]²⁺", "spin": "singlet", "coordination_number": 8, "shape": "distorted dodecahedral", "bonds_to_the_centre": [{"donor": "ring N (like atom 1) of C₆H₅N₃", "B3LYP-D4_lengths_Å": [2.822], "ωB97M-V_bond_orders": [0.14]}, {"donor": "OH", "B3LYP-D4_lengths_Å": [2.158], "ωB97M-V_bond_orders": [0.66]}, {"donor": "H₂O", "B3LYP-D4_lengths_Å": [2.508, 2.513, 2.556, 2.572, 2.578, 2.941], "ωB97M-V_bond_orders": [0.23, 0.24, 0.22, 0.2, 0.2, 0.08]}], "ωB97M-V_charges_e": {"Bi": 1.77, "C₆H₅N₃": 0.14, "H₂O, on average": 0.11, "OH": -0.57}, "the_ligands'_movable_protons_are_on": {"ring N (like atom 1)": 1}, "most_positive_proton": {"on": "O", "ωB97M-V_charge_e": 0.432, "B3LYP-D4_bond_length_Å": 0.972}, "ωB97M-V_levels_eV": {"highest filled": -9.241, "lowest empty": 0.277}, "ωB97M-V_dipole_D": 4.28, "ωB97M-V_SMD_solvation_energy_kJ_per_mol": -818.5, "B3LYP-D4_zero_point_energy_kJ_per_mol": 696.6, "symmetry_number": 1, "searched": {"relaxations by the learned potential": 220, "constitutions ranked by DFT": 32, "forms that DFT began to relax": 9}, "other_forms": [{"form": "[Bi(C₆H₅N₃)(OH)(H₂O)₄]²⁺", "spin": "singlet", "shape": "pentagonal pyramidal", "donors": {"ring N (like atom 1) of C₆H₅N₃": 1, "H₂O": 4, "OH": 1}, "the_ligands'_movable_protons_are_on": {"ring N (like atom 1)": 1}, "free_energy_above_it_with_no_outer_waters_kJ_per_mol": {"ωB97M-V": -21.2, "PBE0-D3(BJ)": -21.1, "r²SCAN-D4": -17.2, "LC-ωPBE-D3(BJ)": -27.8}}, {"form": "[Bi(C₆H₄N₃)(H₂O)₇]²⁺", "spin": "singlet", "shape": "dodecahedral", "donors": {"ring N (like atom 2) of C₆H₄N₃": 1, "H₂O": 7}, "free_energy_above_it_with_no_outer_waters_kJ_per_mol": {"ωB97M-V": 7.1, "PBE0-D3(BJ)": 2.7, "r²SCAN-D4": 1.2, "LC-ωPBE-D3(BJ)": 9.9}}], "B3LYP-D4_harmonic_wavenumbers_cm⁻¹": "24 28 34 35 45 56 58 71 82 88 98 102 108 111 118 131 144 151 160 163 171 178 184 200 203 209 223 226 242 271 274 314 329 362 393 423 427 444 446 460 494 502 525 545 548 562 580 624 642 657 702 773 776 786 796 804 886 914 990 1010 1031 1041 1129 1142 1157 1264 1296 1319 1350 1421 1433 1484 1540 1560 1568 1574 1579 1580 1582 1642 1680 3193 3203 3218 3221 3482 3578 3631 3739 3742 3744 3769 3781 3786 3792 3819 3821 3825 3851", "B3LYP-D4_atoms_Å": "Bi 0.000 0.000 0.000; C -0.587 -0.532 -4.959; C -1.327 -0.930 -6.085; C -2.411 -1.759 -5.833; C -2.755 -2.182 -4.519; C -2.022 -1.790 -3.410; C -0.919 -0.948 -3.650; N -0.008 -0.383 -2.795; N 0.829 0.330 -3.482; N 0.509 0.260 -4.774; H -1.063 -0.605 -7.092; H -3.024 -2.100 -6.670; H -3.621 -2.835 -4.389; H -2.276 -2.111 -2.399; O -1.075 -2.296 0.465; O 1.832 1.335 -1.085; O -1.797 0.248 1.823; O -0.597 2.472 0.251; O -2.529 1.009 -1.111; O 1.340 0.046 1.691; O 1.743 -1.697 -0.611; H 1.066 0.765 -5.464; H -0.456 -3.022 0.282; H -1.346 -2.417 1.391; H 2.705 1.009 -0.810; H 1.781 1.174 -2.055; H -1.619 -0.323 2.588; H -1.801 1.153 2.176; H -1.416 2.468 -0.284; H 0.037 3.019 -0.241; H -2.647 0.837 -2.058; H -3.330 0.659 -0.691; H 0.898 0.463 2.448; H 1.509 -2.202 -1.408; H 1.876 -2.359 0.088", "forms_compared_with_outer_waters": {"about": "Each is from its own search, and as DFT left it. Their free energies are by ωB97M-V and the learned potential's vibrations, and are unsure by about 10 kJ/mol. ", "forms": [{"form": "[Bi(C₆H₅N₃)(OH)(H₂O)₆]²⁺", "spin": "singlet", "shape": "dodecahedral", "donors": {"ring N (like atom 1) of C₆H₅N₃": 1, "H₂O": 6, "OH": 1}, "the_ligands'_movable_protons_are_on": {"ring N (like atom 1)": 1}, "free_energy_kJ_per_mol": 0}, {"form": "[Bi(C₆H₅N₃)(OH)(H₂O)₄]²⁺", "spin": "singlet", "shape": "pentagonal pyramidal", "donors": {"ring N (like atom 1) of C₆H₅N₃": 1, "H₂O": 4, "OH": 1}, "the_ligands'_movable_protons_are_on": {"ring N (like atom 1)": 1}, "free_energy_kJ_per_mol": 9}]}, "its_clusters_with_outer_waters": [{"hydrogen_bonds_given_to_the_outer_waters": 10, "hydrogen_bonds_taken_from_them": 5, "ωB97M-V_charge_on_them_e": 0.36, "B3LYP-D4_bonds_to_the_centre_Å": {"ring N (like atom 1) of C₆H₅N₃": [2.747], "OH": [2.247], "H₂O": [2.435, 2.472, 2.541, 2.596, 2.638, 2.845]}, "ωB97M-V_chemical_potential_less_that_with_no_outer_waters_kJ_per_mol": -24.4}], "the_first_cluster's_B3LYP-D4_atoms_Å": "Bi 0.000 0.000 0.000; C -0.834 -0.797 -4.825; C -1.492 -1.440 -5.889; C -2.577 -2.231 -5.542; C -3.003 -2.383 -4.192; C -2.354 -1.750 -3.145; C -1.248 -0.945 -3.483; N -0.393 -0.201 -2.712; N 0.483 0.368 -3.485; N 0.245 0.034 -4.748; H -1.165 -1.321 -6.922; H -3.126 -2.756 -6.327; H -3.866 -3.019 -3.984; H -2.673 -1.863 -2.110; O -1.086 -2.220 0.010; O 1.553 1.607 -1.211; O -1.508 -0.277 2.095; O 0.095 2.328 1.237; O -2.478 1.135 -0.814; O 1.592 -0.317 1.554; O 1.722 -1.387 -1.021; H 0.857 0.401 -5.509; H -0.743 -2.907 -0.621; H -1.056 -2.620 0.911; H 2.442 1.430 -0.806; H 1.584 1.318 -2.146; H -1.324 -1.154 2.505; H -1.352 0.425 2.782; H -0.593 2.921 0.834; H 0.950 2.736 1.026; H -2.757 0.874 -1.704; H -3.173 0.802 -0.195; H 1.352 0.205 2.336; H 1.540 -1.684 -1.942; H 1.912 -2.236 -0.544; O -4.002 0.364 1.290; H -4.693 -0.313 1.342; H -3.178 -0.040 1.662; O -0.884 -2.869 2.655; H 0.098 -2.967 2.755; H -1.299 -3.564 3.186; O 1.796 -2.784 2.478; H 2.435 -2.823 3.205; H 1.782 -1.830 2.156; O 1.508 -2.827 -3.347; H 1.467 -2.657 -4.299; H 2.370 -3.277 -3.167; O 2.152 -3.872 0.016; H 2.045 -3.642 0.970; H 1.289 -4.199 -0.305; O 3.710 -4.068 -2.304; H 4.508 -3.519 -2.271; H 3.323 -4.011 -1.403; O -2.031 3.598 0.194; H -2.266 2.812 -0.359; H -2.018 4.364 -0.400; O -0.148 -4.137 -1.627; H 0.336 -3.729 -2.385; H -0.798 -4.744 -2.011; O 1.859 0.981 -6.800; H 1.891 1.949 -6.871; H 2.788 0.712 -6.718; O -1.176 1.893 3.671; H -2.033 2.287 3.381; H -0.551 2.196 2.979; O 3.645 0.989 0.389; H 4.295 0.351 0.059; H 2.971 0.446 0.884; O -3.513 2.880 2.494; H -3.067 3.284 1.720; H -3.852 2.030 2.143"}], "run_times": ["a search by a learned potential (OrbMol-v2, with a cheap continuum), with single points by B3LYP-D4 in C-PCM water in PySCF, 3 runs (3 to 28 atoms): 18 to 416 s each on 8 vCPUs (AMD EPYC).", "relaxation of the likeliest forms by B3LYP-D4 in C-PCM water, in PySCF, 2 runs (28 atoms): 1,050 to 1,279 s each on 8 vCPUs (AMD EPYC, Intel Xeon).", "a search by a learned potential (OrbMol-v2, with a cheap continuum), with single points and forces by B3LYP-D4 in C-PCM water in PySCF (28 atoms): 463 s on 8 vCPUs (AMD EPYC).", "relaxation of the likeliest forms by B3LYP-D4 in C-PCM water, in PySCF, 3 runs (3 to 13 atoms): 17 to 59 s each on 4 vCPUs (AMD EPYC, Intel Xeon).", "vibrations by B3LYP-D4 in C-PCM water, in PySCF, 3 runs (3 to 13 atoms): 5 to 371 s each on 4 vCPUs (AMD EPYC, Intel Xeon).", "def2-TZVPD single points in PySCF, in four functionals in SMD water, and in ωB97M-V also in C-PCM and a vacuum, 11 runs (3 to 28 atoms): 11 to 1,254 s each on 4 vCPUs (AMD EPYC, Intel Xeon).", "vibrations by B3LYP-D4 in C-PCM water, in PySCF, 8 runs (22 to 29 atoms): 353 to 1,660 s each on 16 vCPUs (AMD EPYC, Intel Xeon).", "a search of outer waters by a learned potential (OrbMol-v2, with a cheap continuum), 14 runs (49 to 71 atoms): 922 to 2,312 s each on 32 vCPUs (AMD EPYC, Intel Xeon).", "relaxation with outer waters by B3LYP-D4 in C-PCM water, in PySCF, 10 runs (49 to 64 atoms): 421 to 1,197 s each on 16 vCPUs (AMD EPYC, Intel Xeon).", "def2-TZVPD single points in PySCF, in three functionals in SMD water, 8 runs (58 to 65 atoms): 721 to 1,569 s each on 32 vCPUs (AMD EPYC, Intel Xeon).", "vibrations with outer waters by B3LYP-D4 in C-PCM water, in PySCF, 26 runs (49 to 71 atoms): 1,008 to 4,283 s each on 32 vCPUs (AMD EPYC, Intel Xeon).", "def2-TZVPD single points in PySCF, in three functionals in SMD water, 4 runs (49 atoms): 663 to 1,036 s each on 16 vCPUs (AMD EPYC, Intel Xeon).", "a search by a learned potential (OrbMol-v2, with a cheap continuum), with single points and forces by B3LYP-D4 in C-PCM water in PySCF, 3 runs (28 to 35 atoms): 564 to 2,376 s each on 16 vCPUs (AMD EPYC).", "relaxation of the likeliest forms by B3LYP-D4 in C-PCM water, in PySCF, 4 runs (29 to 35 atoms): 361 to 2,206 s each on 16 vCPUs (AMD EPYC).", "def2-TZVPD single points in PySCF, in four functionals in SMD water, and in ωB97M-V also in C-PCM and a vacuum, 10 runs (29 to 35 atoms): 750 to 1,946 s each on 8 vCPUs (AMD EPYC, Intel Xeon).", "vibrations by B3LYP-D4 in C-PCM water, in PySCF, 5 runs (35 atoms): 1,175 to 1,724 s each on 32 vCPUs (AMD EPYC, Intel Xeon).", "relaxation with outer waters by B3LYP-D4 in C-PCM water, in PySCF, 4 runs (65 to 71 atoms): 1,171 to 1,916 s each on 32 vCPUs (AMD EPYC, Intel Xeon).", "def2-TZVPD single points in PySCF, in three functionals in SMD water, 2 runs (71 atoms): 1,227 s each on 60 vCPUs (Intel Xeon).", "a search by a learned potential (OrbMol-v2, with a cheap continuum), with single points by B3LYP-D4 in C-PCM water in PySCF (13 atoms): 128 s on 16 vCPUs (AMD EPYC)."]}